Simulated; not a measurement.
{"formula": "CsNiP3O9", "space_group": "R3", "property": "refractive index and optical absorption", "method": {"name": "r²SCAN+U by independent particles, moved to HSE06's gap, without excitons, local fields, phonons or spin–orbit coupling", "program": "dft", "known_error": "We have no test on magnets, and in our tests on 54 other crystals with direct gaps over 1.2 eV, it missed the refractive index measured below the gap by 3% on average."}, "notes": ["In a magnet one shift for all transitions is crude, and those within an ion's own shell, which colour many such crystals, are missing.", "The onsets share the error of HSE06's gap. In our tests on 44 magnetic insulators of 3d metals, HSE06 missed the measured gap, mostly an edge of absorption, by 0.7 eV on average, and was usually too wide.", "The remaining notes are on the crystal's structure and ground state.", "In our tests on oxides of divalent Mn or Ni, the gap in r²SCAN with a U was mostly too narrow, by up to 1.8 eV.", "r²SCAN+U can choose the wrong magnetic order, or give one to a crystal that really has none."], "caution": "The crystal's structure or ground state is in some doubt; see the notes after the results.", "values": {"refractive_index_at_long_wavelengths": 1.54, "electronic_permittivity": 2.39, "refractive_index_at_589_nm": 1.56, "refractive_index_at_589_nm_by_polarisation": {"across c": 1.56, "along c": 1.54}, "birefringence_at_long_wavelengths": 0.019, "birefringence_at_589_nm": 0.021, "abbe_number": 73, "onset_of_direct_absorption_at_1_per_μm_eV": 6.24, "onset_above_band_gap_eV": 0.01, "onset_of_direct_absorption_at_10_per_μm_eV": 7.33, "direct_absorption_at_589_nm_per_μm": 0, "efficiency_of_an_ideal_solar_cell_0.5_μm_thick_by_direct_absorption_percent": 0.0}, "structure": {"cell": {"a": 10.252, "c": 7.43}, "sites": [["Cs", "3a", 0, 0, 0], ["Ni", "3a", 0, 0, 0.4993], ["P", "9b", 0.095, 0.7595, 0.3389], ["O", "9b", 0.0122, 0.6606, 0.5153], ["O", "9b", 0.0913, 0.9024, 0.3399], ["O", "9b", 0.1896, 0.0914, 0.6576]], "relaxed_in": "r²SCAN+U (U = 2.4 eV on Ni)", "starting_structure": "a calculated one from the Open Quantum Materials Database"}, "ground_state": {"method": "r²SCAN+U", "program": "dft", "energy_above_hull_meV_per_atom": 0, "magnetic_order": "antiferromagnetic"}, "notes_on_the_results": {"notes": ["Every transition is moved up by 1.15 eV, which makes the least direct gap 6.23 eV, as in HSE06. That is also its band gap.", "The transition across r²SCAN+U's least direct gap is forbidden or nearly so: its Kane energy 2|p|²/m is under 0.01 eV. No transition at that point up to 3.0 eV higher has a mean Kane energy of 1 eV.", "The polarisations' onsets lie close together: their spread, from where one reaches 1 per μm to where all do, is 0.01 eV.", "Up to 13 eV, the mean ε₂, smoothed by 0.1 eV, has peaks of 0.64 at 7.4 eV and 2.7 at 11.4 eV.", "The remaining notes are on the crystal's structure and ground state.", "The crystal's relaxation moved far from the starting structure."]}, "run_times": {"this_property": ["HSE06 single point with band energies (28 atoms, 3×3×3 k-mesh, bands at 3 k-points, spin-polarised): 84 s on 16 vCPUs (AMD EPYC).", "r²SCAN+U single point with independent-particle optics (28 atoms, 108 k-points, 198 bands, k·p interpolation between the k-points, spin-polarised): 87 s on 16 vCPUs (AMD EPYC).", "r²SCAN+U single point with independent-particle optics (28 atoms, 108 k-points, 1 k-point for the optics, 67 empty bands, spin-polarised): 59 s on 16 vCPUs (AMD EPYC).", "Together these used 61 vCPU-minutes."]}}